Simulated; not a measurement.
{"formula": "ZnMnWO6", "space_group": "P4_2nm", "property": "dielectric response", "method": {"name": "r²SCAN+U (U = 1.7 eV on Mn and 3 eV on W) finite displacements for the vibrations and the Born charges, by forces and Berry phases, and HSE06 perturbation theory for the electronic permittivity, at 0 K, in its magnetic order", "program": "dft", "known_error": "In our tests of this method on magnetic insulators in which HSE06 gave a value, most of them with a U, the electronic permittivity was typically 5% from the measured one (12 crystals, whose mean errors reached 10%), and the static one typically 7% (15, many measured at room temperature, whose mean errors reached 21%)."}, "notes": ["Perturbation theory here doesn't take r²SCAN with spin, so the electronic permittivity is HSE06's, on the same structure.", "The indices and the reflectance, at normal incidence, hold well below the gap and above the vibrations, and the polarisability is by Clausius and Mossotti's relation. A single permittivity is a mean over directions, and the single index and the reflectance follow from the mean electronic permittivity. The principal indices are listed lowest first, and the birefringence is their spread.", "Tensors have x along a and y in the plane of a and b, and a Born tensor is that of the atom at its site's listed position, with a row for each direction of the field. An element's sites are numbered in the structure's order.", "The listed frequencies are harmonic, at Γ and transverse, with each degenerate set given once. Stability away from Γ wasn't calculated.", "The static permittivity is for a cell that keeps its shape, so it leaves out any part from a piezoelectric strain.", "The values leave out spin–orbit coupling.", "The remaining notes are on the crystal's structure and ground state.", "In our tests on oxides, the gap in r²SCAN with a U missed measured ones by 0.5 eV on average, and was about as often too wide as too narrow.", "r²SCAN+U can choose the wrong magnetic order, or give one to a crystal that really has none."], "structure": {"cell": {"a": 4.592, "c": 8.86}, "sites": [["Zn", "2a", 0, 0, 0], ["Mn", "2a", 0, 0, 0.3295], ["W", "2a", 0, 0, 0.6675], ["O", "4c", 0.1846, 0.1846, 0.4955], ["O", "4c", 0.2036, 0.2036, 0.1749], ["O", "4c", 0.2096, 0.2096, 0.8156]], "relaxed_in": "r²SCAN+U (U = 1.7 eV on Mn and 3 eV on W)", "starting_structure": "a calculated one from the Alexandria database"}, "values": {"static_permittivity": 27.0, "electronic_permittivity": 6.43, "ionic_permittivity": 20.6, "refractive_index": 2.54, "principal_refractive_indices": [2.502, 2.502, 2.602], "birefringence": 0.1, "reflectance_below_the_gap": 0.189, "electronic_polarisability_Å3_per_formula_unit": 14.4, "static_permittivity_tensor": [[28.4, 0, 0], [0, 28.4, 0], [0, 0, 24.2]], "electronic_permittivity_tensor": [[6.26, 0, 0], [0, 6.26, 0], [0, 0, 6.77]], "born_charges_e": [{"site": "Zn", "mean": 2.68, "tensor": [[2.59, -0.31, 0], [-0.31, 2.59, 0], [0, 0, 2.85]]}, {"site": "Mn", "mean": 5.22, "tensor": [[5.08, -1.04, 0], [-1.04, 5.08, 0], [0, 0, 5.51]]}, {"site": "W", "mean": 8.57, "tensor": [[8.35, -1.36, 0], [-1.36, 8.35, 0], [0, 0, 9.01]]}, {"site": "O1", "mean": -2.47, "tensor": [[-1.72, -0.6, 0.07], [-0.6, -1.72, 0.07], [0.26, 0.26, -3.99]]}, {"site": "O2", "mean": -2.88, "tensor": [[-3.24, -2.03, 0.55], [-2.03, -3.24, 0.55], [0.83, 0.83, -2.14]]}, {"site": "O3", "mean": -2.89, "tensor": [[-3.05, -1.88, -1.42], [-1.88, -3.05, -1.42], [-0.86, -0.86, -2.55]]}], "infrared_active_frequencies_cm-1": [68, 135, 171, 235, 242, 259, 287, 306, 327, 335, 413, 418, 466, 479, 487, 548, 556, 564, 619, 656, 675, 857], "permittivity_that_each_adds": [0.92, 0.21, 1.38, 0.3, 0.01, 5.58, 0.75, 2.55, 0.04, 2.34, 0.55, 2.38, 0.03, 0.22, 0.1, 0.0, 0.26, 2.57, 0.27, 0.0, 0.08, 0.02], "other_optical_frequencies_cm-1": [129, 149, 193, 217, 268, 321, 332, 437, 440, 455, 529, 633, 669, 730, 874], "highest_polar_longitudinal_frequency_cm-1": 870}, "ground_state": {"method": "r²SCAN+U", "program": "dft", "energy_above_hull_meV_per_atom": 59, "magnetic_order": "antiferromagnetic"}, "notes_on_the_results": {"notes": ["Of the 20.6 that the ions add to the mean permittivity, 5.58 comes from the vibration at 259 cm⁻¹ (kinetic energy 65% O and 32% W), 2.57 from that at 564 cm⁻¹ (91% O) and 2.55 from that at 306 cm⁻¹ (42% O, 37% W and 20% Mn). The lowest vibration that adds 0.1 or more is at 68 cm⁻¹ (64% W and 23% Zn), and adds 0.92. The polar vibrations' mean frequency, weighted by what each adds and taken over inverse squares, is 219 cm⁻¹.", "The lowest optical vibration's kinetic energy is 64% W and 23% Zn, and the highest one's 98% O.", "For comparison, the crystal was relaxed again and calculated wholly in PBEsol, with a U of 3.9 eV on Mn and 6.2 eV on W. Its volume there is the same. Its gap on the k-mesh is then 1.14 eV. That gives a mean electronic permittivity of 8.07 and a static one of 26.7, with the lowest vibration at 72 cm⁻¹. That relaxation, and any run in PBEsol with phonons or Berry phases, count in this record's times, but not in its values."]}, "run_times": {"this_property": ["r²SCAN+U finite-difference Γ-point phonons with their ground state (36 atoms, 36 k-points, spin-polarised): 14 min on 16 vCPUs (Intel Xeon).", "r²SCAN+U single point with Berry-phase polarisation, 22 runs (36 atoms, 5×5×5 k-mesh, spin-polarised): 28 s to 6.1 min each on 16 vCPUs (Intel Xeon), summing to 48 min.", "HSE06 single point (36 atoms, 16 k-points, spin-polarised): 98 s on 16 vCPUs (Intel Xeon).", "HSE06 DFPT permittivity and Born charges with their ground state (36 atoms, 16 k-points, further k-points of its own for the field's response, spin-polarised): 6.7 min on 32 vCPUs (Intel Xeon).", "PBEsol+U single point (36 atoms, 32 k-points, spin-polarised): 20 s on 4 vCPUs (AMD EPYC).", "PBEsol+U single point (36 atoms, 147 k-points, spin-polarised): 22 s on 16 vCPUs (AMD EPYC).", "PBEsol+U relaxation (36 atoms, 32 k-points, spin-polarised, 5 steps): 23 s on 16 vCPUs (AMD EPYC).", "PBEsol+U single point with band energies, 2 runs (36 atoms, 147 k-points, spin-polarised): 20 s (bands at 3 k-points) and 41 s (bands at 39 k-points) on 16 vCPUs (AMD EPYC).", "PBEsol+U DFPT Γ-point phonons, permittivity and Born charges with their ground state (36 atoms, 75 k-points, further k-points of its own for the field's response, spin-polarised): 8.4 min on 16 vCPUs (Intel Xeon).", "Together these used 23 vCPU-hours."]}}